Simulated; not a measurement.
{"series": "H beside Al on the In site of amorphous In₂O₃ in a stack of amorphous HfO₂ on amorphous In₂O₃, by its depth at interface 1, amorphous In₂O₃ under amorphous HfO₂", "what_changes": "its depth, and with it the local bonds and strain, which differ from site to site", "about": "These values are gathered from the members' own records, and the series may have further members that aren't given here. A pair of members is compared in the methods that have both. The methods disagree on it if two put it in opposite orders, each by more than any stated margin, and it's otherwise too close to tell if one is within that margin. Signs are counted likewise. A percentage is null where the mean size is within the margin. Agreement between methods doesn't show that they're right.", "quantities": [{"quantity": "the binding energy against the free atoms or radicals, in eV, with the Fermi level at mid-gap in amorphous In₂O₃", "methods_and_checks": ["Plane-wave PAW DFT, with waves that fade out about a cutoff of 510 eV and end at 561, the one k-point (¼, ¼, ¼) and 0.01 eV of Gaussian smearing. The meta-GGA r²SCAN and the screened hybrid HSE06 each relaxed all the atoms, at a fixed lattice. The learned potential PET-MAD proposed the forms. Each defect is in its lowest held charge, and a group such as OH is whole unless a note says otherwise. A layer's band edges are calculated apart, in the same functional on a k-mesh, and lined up by the potential at its inner atoms. They are the bulk material's, and lack a thin layer's confinement, though a monolayer's are those of the lone sheet. A crystal's have r²SCAN's shift from spin–orbit coupling, which nothing else has, and a glass's lie in the tails of its bands. Against 10 measured activation energies of H₂'s reaction with dangling bonds and of the H's loss, with zero-point terms, HSE06 was 0.35 eV off on average (16% of their size). That missed our marks, but beat predicting no change between like cases. The others' mean misses were: HISS 0.36 eV (17%), r²SCAN 0.39 eV (18%). At the Si and Ge of a channel, its barriers counted from H₂ in the gas were on average 0.33 eV too low (21%), and its energies to free an H atom 0.48 eV too high (18%). Some of the measured barriers count from H₂ dissolved in the oxide, which could move that first error by 0.1 eV (6%) either way. Those are all in Si, SiGe, SiC or SiO₂, and no other material's, passivant's or step's energy was checked. r²SCAN's anharmonic X–H stretches were on average 2.6% from 12 measured ones, some of them on free surfaces. That failed our check, as it did no better between like cases than predicting no change. Against 10 measured levels of dangling bonds at Si and SiC under SiO₂, HSE06 was 0.58 eV off on average (28% of the gap). That failed our check, as it did no better between like cases than predicting no change. On Si its +1/0 levels were on average 0.31 eV too low (28%), and its 0/−1 levels 0.13 eV too high (12%). On SiC those of a C adatom over a second-layer C, which may not be the measured centre, were 2.01 eV too high (62%). Against 46 measured levels of main-group defects in bulk crystals, placed in the middle of such stacks' channels, HSE06 gave a value for 43, and was 0.13 eV off on average (7% of the gap). That missed our marks, but beat predicting no change between like cases. Against 24 measured levels of transition metals placed likewise, HSE06 was 0.18 eV off on average (13% of the gap). That passed our check. Against 9 measured levels in insulators, which are less surely assigned, HSE06 gave a value for 7, and was 0.54 eV off on average (8% of the insulator's calculated gap), mostly too low. That missed our marks, but beat predicting no change between like cases. Against 36 measured valence offsets at insulators, HSE06 was 0.73 eV off on average (36% of their size), mostly too low. That missed our marks, but beat predicting no change between like cases. HSE06's isotropic hyperfine couplings were a median of 22% from 9 measured ones. That missed our marks, but beat predicting no change between like cases."], "members": [{"member": "at a depth of 0.3 Å (In13, which was bonded to five O)", "note": "At mid-gap HSE06 has the charge 0 when bare, and +1 with the passivant.", "HSE06": 4.42, "HISS": 4.63, "r²SCAN": 4.03}, {"member": "at a depth of 3.0 Å (In12, which was bonded to six O)", "note": "At mid-gap HSE06 has the charge +2 when bare, and +3 with the passivant. Bare: In HSE06's charge +2 the stack's own anions have bonded to each other (O107–O197), which takes two holes. A level that makes such a bond may be the stack's own, and the search reaches it beside only some defects. With the passivant: In charge +1 the atoms ended in different forms in HSE06 and r²SCAN, so part of their difference is one of structure. With the passivant: In HSE06's charge +3 the stack's own anions have bonded to each other (O107–O197), which takes two holes. A level that makes such a bond may be the stack's own, and the search reaches it beside only some defects.", "HSE06": 4.64, "HISS": 4.74, "r²SCAN": 4.35}, {"member": "at a depth of 6.7 Å (In4, which was bonded to six O)", "note": "At mid-gap HSE06 has the charge 0 when bare, and +1 with the passivant.", "HSE06": 4.5, "HISS": 4.62, "r²SCAN": 4.2}], "agreement": {"margin": 0.05, "all methods": {"on_each_member's_sign": {"agree": 3, "disagree": 0}, "on_each_pair's_order": {"agree": 2, "disagree": 0, "too_close_to_tell": 1}}, "HISS against HSE06": {"on_each_member's_sign": {"agree": 3, "disagree": 0}, "on_each_pair's_order": {"agree": 2, "disagree": 0, "too_close_to_tell": 1}, "mean_difference": 0.143, "mean_absolute_difference_as_percent_of_the_mean_size": 3.2, "mean_absolute_difference_in_changes_between_members_as_percent_of_their_mean_size": 50.0}, "r²SCAN against HSE06": {"on_each_member's_sign": {"agree": 3, "disagree": 0}, "on_each_pair's_order": {"agree": 3, "disagree": 0}, "mean_difference": -0.327, "mean_absolute_difference_as_percent_of_the_mean_size": 7.2, "mean_absolute_difference_in_changes_between_members_as_percent_of_their_mean_size": 45.5}}}, {"quantity": "the energy that passivation takes up, in eV, with atoms exchanged with their elements and the Fermi level at mid-gap in amorphous In₂O₃", "methods_and_checks": ["Plane-wave PAW DFT, with waves that fade out about a cutoff of 510 eV and end at 561, the one k-point (¼, ¼, ¼) and 0.01 eV of Gaussian smearing. The meta-GGA r²SCAN and the screened hybrid HSE06 each relaxed all the atoms, at a fixed lattice. The learned potential PET-MAD proposed the forms. Each defect is in its lowest held charge, and a group such as OH is whole unless a note says otherwise. A layer's band edges are calculated apart, in the same functional on a k-mesh, and lined up by the potential at its inner atoms. They are the bulk material's, and lack a thin layer's confinement, though a monolayer's are those of the lone sheet. A crystal's have r²SCAN's shift from spin–orbit coupling, which nothing else has, and a glass's lie in the tails of its bands. Against 10 measured activation energies of H₂'s reaction with dangling bonds and of the H's loss, with zero-point terms, HSE06 was 0.35 eV off on average (16% of their size). That missed our marks, but beat predicting no change between like cases. The others' mean misses were: HISS 0.36 eV (17%), r²SCAN 0.39 eV (18%). At the Si and Ge of a channel, its barriers counted from H₂ in the gas were on average 0.33 eV too low (21%), and its energies to free an H atom 0.48 eV too high (18%). Some of the measured barriers count from H₂ dissolved in the oxide, which could move that first error by 0.1 eV (6%) either way. Those are all in Si, SiGe, SiC or SiO₂, and no other material's, passivant's or step's energy was checked. r²SCAN's anharmonic X–H stretches were on average 2.6% from 12 measured ones, some of them on free surfaces. That failed our check, as it did no better between like cases than predicting no change. Against 10 measured levels of dangling bonds at Si and SiC under SiO₂, HSE06 was 0.58 eV off on average (28% of the gap). That failed our check, as it did no better between like cases than predicting no change. On Si its +1/0 levels were on average 0.31 eV too low (28%), and its 0/−1 levels 0.13 eV too high (12%). On SiC those of a C adatom over a second-layer C, which may not be the measured centre, were 2.01 eV too high (62%). Against 46 measured levels of main-group defects in bulk crystals, placed in the middle of such stacks' channels, HSE06 gave a value for 43, and was 0.13 eV off on average (7% of the gap). That missed our marks, but beat predicting no change between like cases. Against 24 measured levels of transition metals placed likewise, HSE06 was 0.18 eV off on average (13% of the gap). That passed our check. Against 9 measured levels in insulators, which are less surely assigned, HSE06 gave a value for 7, and was 0.54 eV off on average (8% of the insulator's calculated gap), mostly too low. That missed our marks, but beat predicting no change between like cases. Against 36 measured valence offsets at insulators, HSE06 was 0.73 eV off on average (36% of their size), mostly too low. That missed our marks, but beat predicting no change between like cases. HSE06's isotropic hyperfine couplings were a median of 22% from 9 measured ones. That missed our marks, but beat predicting no change between like cases."], "members": [{"member": "at a depth of 0.3 Å (In13, which was bonded to five O)", "note": "At mid-gap HSE06 has the charge 0 when bare, and +1 with the passivant.", "HSE06": -2.16, "HISS": -2.36, "r²SCAN": -1.7}, {"member": "at a depth of 3.0 Å (In12, which was bonded to six O)", "note": "At mid-gap HSE06 has the charge +2 when bare, and +3 with the passivant. Bare: In HSE06's charge +2 the stack's own anions have bonded to each other (O107–O197), which takes two holes. A level that makes such a bond may be the stack's own, and the search reaches it beside only some defects. With the passivant: In charge +1 the atoms ended in different forms in HSE06 and r²SCAN, so part of their difference is one of structure. With the passivant: In HSE06's charge +3 the stack's own anions have bonded to each other (O107–O197), which takes two holes. A level that makes such a bond may be the stack's own, and the search reaches it beside only some defects.", "HSE06": -2.37, "HISS": -2.48, "r²SCAN": -2.01}, {"member": "at a depth of 6.7 Å (In4, which was bonded to six O)", "note": "At mid-gap HSE06 has the charge 0 when bare, and +1 with the passivant.", "HSE06": -2.23, "HISS": -2.36, "r²SCAN": -1.87}], "agreement": {"margin": 0.05, "all methods": {"on_each_member's_sign": {"agree": 3, "disagree": 0}, "on_each_pair's_order": {"agree": 2, "disagree": 0, "too_close_to_tell": 1}}, "HISS against HSE06": {"on_each_member's_sign": {"agree": 3, "disagree": 0}, "on_each_pair's_order": {"agree": 2, "disagree": 0, "too_close_to_tell": 1}, "mean_difference": -0.147, "mean_absolute_difference_as_percent_of_the_mean_size": 6.5, "mean_absolute_difference_in_changes_between_members_as_percent_of_their_mean_size": 42.9}, "r²SCAN against HSE06": {"on_each_member's_sign": {"agree": 3, "disagree": 0}, "on_each_pair's_order": {"agree": 3, "disagree": 0}, "mean_difference": 0.393, "mean_absolute_difference_as_percent_of_the_mean_size": 17.5, "mean_absolute_difference_in_changes_between_members_as_percent_of_their_mean_size": 47.6}}}]}